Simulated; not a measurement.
{"formula": "MgRu2O6", "space_group": "P4_2/mnm", "property": "band gap and magnetic moments under pressure", "method": {"name": "r²SCAN, from cells of slightly less and more volume with the shape and atoms relaxed, at 0 K", "program": "dft", "known_error": "In our tests of r²SCAN on nine mostly stiff crystals without moments, the gap's dE/d ln V was on average 1.0 eV from the measured one and its dE/dP 7 meV per GPa, though a soft crystal's error per GPa can be many times that, and those tests say nothing of a magnet's slopes."}, "notes": ["The remaining notes are on the crystal's structure and ground state.", "r²SCAN can choose the wrong magnetic order, or give one to a crystal that really has none."], "caution": "The crystal's structure or ground state is in some doubt; see the notes after the results.", "values": {"gap_slope_with_pressure_meV_per_GPa": -7.8, "gap_slope_with_log_volume_eV": 1.56, "least_direct_gap_slope_with_log_volume_eV": 2.0, "log_moment_slope_with_log_volume": 0.57, "hydrostatic_bulk_modulus_GPa": 201}, "structure": {"cell": {"a": 4.603, "c": 9.025}, "sites": [["Mg", "2a", 0, 0, 0], ["Ru", "4e", 0, 0, 0.3291], ["O", "4f", 0.3176, 0.3176, 0], ["O", "8j", 0.2986, 0.2986, 0.3253]], "relaxed_in": "r²SCAN", "starting_structure": "a calculated one from the Open Quantum Materials Database"}, "ground_state": {"method": "r²SCAN", "program": "dft", "energy_above_hull_meV_per_atom": 0, "band_gap_eV": 0.23, "magnetic_order": "antiferromagnetic"}, "notes_on_the_results": {"notes": ["With 1% less and more volume (steps of 0.01 in ln V), and the shape and atoms relaxed, in the same magnetic order, the pressure changes by +2.06 and −1.96 GPa, which is a bulk modulus of 201 GPa. Each 1% of volume changes a by 0.39% and c by 0.22%.", "The r²SCAN gap changes by −16 meV when squeezed and by +16 meV when stretched, so dE/d ln V is 1.56 eV and dE/dP is −7.8 meV per GPa.", "The least direct gap changes by −21 meV when squeezed and by +19 meV when stretched, so its dE/d ln V is 2.00 eV and its dE/dP is −9.9 meV per GPa.", "The integral of the spin density's size, which is 0.46 μB per atom, changes by −0.56% when squeezed and by +0.57% when stretched, so d ln m/d ln V is 0.57.", "The remaining notes are on the crystal's structure and ground state.", "Without a U, the gap in r²SCAN of a compound with moments on an open d shell can be several times too narrow.", "The ground state leaves out spin–orbit coupling, which is strong on Ru, and can change or remove the moments, and with them the order and any gap."]}, "run_times": {"this_property": ["r²SCAN relaxation in a fixed cell, 5 runs (18 atoms, 192 k-points, spin-polarised): from 14 s (1 step) to 74 s (4 steps) on 16 vCPUs, summing to 3.6 min.", "r²SCAN single point with band energies, 3 runs (18 atoms, 192 k-points, bands at 72 k-points, spin-polarised): 20 to 23 s each on 16 vCPUs (AMD EPYC), summing to 64 s.", "Together these used 75 vCPU-minutes."]}}